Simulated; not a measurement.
{"formula": "SnGe3", "space_group": "P-4m2", "property": "electron–phonon coupling and superconductivity", "method": {"name": "An attempt at harmonic phonons and their coupling to the electrons by linear response in r²SCAN, without spin–orbit coupling, and then at the isotropic Eliashberg equations, with an assumed μ* of 0.13, the conventional value (arXiv:cond-mat/9604124), which we take at the phonons' root mean square energy", "program": "dft"}, "notes": ["The DFT code relaxed the crystal again in r²SCAN, where its volume is the same. Linear response gave its harmonic phonons and their coupling to the electrons, on a mesh that stands for a supercell 12 Å wide. The electrons' smearing of 0.4 eV, with which the phonons were calculated, can hide a weak charge-density wave.", "The remaining notes are on the crystal's structure and ground state.", "r²SCAN puts grey tin, the reference for Sn, about 0.1 eV per atom too far below white tin, the metal (against the real difference in Mehl et al., arXiv:2010.07168). So a metal's formation energy can be about 0.1 eV too high for each Sn atom, as our fit to measured intermetallics also finds, with a wide scatter. That changes its energy above the hull only where elemental Sn is a competing phase."], "caution": "Some of these results are doubtful; see the notes after them.", "values": {"electron_phonon_coupling_lambda": null, "superconducting_temperature_K": null}, "structure": {"cell": {"a": 4.17, "c": 5.929}, "sites": [["Sn", "1a", 0, 0, 0], ["Ge", "1c", 0.5, 0.5, 0.5], ["Ge", "2g", 0, 0.5, 0.2675]], "relaxed_in": "r²SCAN", "starting_structure": "an ordered model of a disordered alloy, made by putting other elements into a structure from the Materials Project or the Crystallography Open Database and relaxing it with the learned potential PET-OMat"}, "ground_state": {"method": "r²SCAN", "program": "dft", "energy_above_hull_meV_per_atom": 48, "magnetic_order": "none"}, "notes_on_the_results": {"notes": ["No value is given. It is a semimetal or a poor metal, with a plasma energy of 0.6 eV in r²SCAN, whose few carriers depend too much on the functional and the mesh.", "The run's numbers follow all the same. They may be far off.", "Coupling: λ = 0.02, with 0.02 states per eV per atom at r²SCAN's Fermi level. The phonons that couple have a logarithmic mean of 12.6 meV and a root mean square of 23.2 meV, so λ⟨ω²⟩ = 12 meV². That product goes inversely as the mass of the atoms that move, so it weighs light atoms most, and compares the strength of scattering only between crystals of like masses. The highest phonon is 33.2 meV.", "Phonons under 24.3 meV give half of λ. By wavevector, the 1% of the zone that couples most strongly gives half. The three lowest of the 12 branches give 38%. By the atoms that move, Sn gives 0.00 and Ge gives 0.02.", "Transition: the isotropic Eliashberg equations give none down to 0.1 K with an assumed repulsion of μ* = 0.13, or even 0.10.", "The coupling makes the electrons 1 + λ = 1.02 times as heavy, and with that their heat capacity over the temperature is γ = 0.23 mJ/(mol K²) per formula unit. The bands alone give a plasma energy of E = 0.6 eV and a Fermi speed of v = 0.40 × 10⁶ m/s, in the mean over directions. With no isotropic transition, no gap, penetration depth or coherence length is given.", "With an eighth of the points on the mesh for the Fermi surface, λ comes out 44% higher. The density of states on the mesh for the Fermi surface is 8% below the converged one, so λ is probably about as much too low. The phonons' own mesh wasn't refined. The phonons were calculated directly at only some of the wavevectors that would double the primitive cell, so an instability there could be missed. They are only interpolated at q = (0.5, 0, 0), q = (0.5, 0, 0.5), q = (0.5, 0.5, 0) and q = (0.5, 0.5, 0.5) in the reciprocal axes of the cell that is given.", "The remaining notes are on the crystal's structure and ground state.", "The ground state's bands, in r²SCAN, touch or overlap only slightly, and that functional can close a real gap."], "on_the_method": {"known_error": "In our tests on 39 superconductors it gave 0.3 to 5.5 times the measured transition temperature, and typically 1.3 times, on 20 its λ was typically 1.5 times the value inferred from experiment, and a few metals that hardly superconduct, or don't, got transitions of up to 12 K. Those runs had passed the checks that this one failed."}}, "run_times": {"this_property": ["r²SCAN single point (4 atoms, 96 k-points): 5 s on 4 vCPUs (AMD EPYC).", "r²SCAN relaxation (4 atoms, 392 k-points, 3 steps): 11 s on 4 vCPUs (AMD EPYC).", "r²SCAN relaxation (4 atoms, 1,936 k-points, 2 steps): 9 s on 16 vCPUs (AMD EPYC).", "r²SCAN DFPT electron–phonon coupling with its ground state, Boltzmann resistivity and Eliashberg equations (4 atoms, 486 k-points, 18-point q-mesh, 9,216-point fine k- and q-mesh): 24 min on 16 vCPUs (AMD EPYC).", "Together these used 6.6 vCPU-hours."]}}